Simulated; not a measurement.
{"formula": "Tm3Sb", "space_group": "P4_2/n", "property": "magnetic moments under pressure", "method": {"name": "r²SCAN+rVV10, from cells of slightly less and more volume with the shape and atoms relaxed, at 0 K", "program": "our DFT code", "known_error": "In our tests of r²SCAN on three strongly magnetic metals, the net moment's fall with pressure was within 12% of the measured one in two of them, but three times too small in YFe₂, and in 29 crystals whose d ln m/d ln V was 1 or more, another meta-GGA found no magnetic order in half, and typically differed by a factor of two in the rest; none of those tests used our PAW files with 4f in the core."}, "notes": ["The values leave out spin–orbit coupling.", "The remaining notes are on the crystal's structure and ground state.", "Tm is calculated as trivalent, with its 4f electrons held in the core, so their moment and levels are left out. Its PAW file is pslibrary's, regenerated with an added f projector that was set by agreement with VASP.", "The ground state's values with spin–orbit coupling are our DFT code's without it, plus the changes that VASP finds in r²SCAN, since our DFT code can't add it with our PAW files that hold 4f electrons in the core."], "caution": "The crystal's structure or ground state is in some doubt; see the notes after the results.", "values": {"log_moment_slope_with_log_volume": 0.41, "hydrostatic_bulk_modulus_GPa": 66.0}, "structure": {"origin_choice": 2, "cell": {"a": 12.103, "c": 6.058}, "sites": [["Tm", "8g", 0.0343, 0.5731, 0.2345], ["Tm", "8g", 0.1046, 0.2199, 0.0376], ["Tm", "8g", 0.1413, 0.6661, 0.7127], ["Sb", "8g", 0.0504, 0.2084, 0.5419]], "relaxed_in": "r²SCAN+rVV10", "starting_structure": "a measured one from the Crystallography Open Database"}, "ground_state": {"method": "r²SCAN+rVV10", "program": "our DFT code", "energy_above_hull_meV_per_atom": null, "magnetic_order_without_4f_moments": "ferromagnetic", "kind_of_order_is_decided_in_this_method": false}, "notes_on_the_results": {"notes": ["With 2% less and more volume (steps of 0.02 in ln V), and the shape and atoms relaxed, in the same magnetic order, the pressure changes by +1.37 and −1.27 GPa, which is a bulk modulus of 66.0 GPa. Each 1% of volume changes a by 0.33% and c by 0.34%.", "The integral of the spin density's size, which is 0.20 μB per atom, changes by −0.89% when squeezed and by +0.75% when stretched, so d ln m/d ln V is 0.41. The net moment changes by −0.001 and 0.000 μB per formula unit.", "The remaining notes are on the crystal's structure and ground state.", "The magnetic order is undecided, since a rougher run with opposed spins, which are slight within the atomic spheres, ended near or below parallel spins and wasn't followed up. DFT often gives a metal weak moments, outside its 4f shells, that the real one lacks, so this one's may not be real. In the real crystal, ordered 4f spins can induce such weak moments, and set their order.", "Its lanthanide's own metal may have a lower magnetic order or stacking than we have counted, which could raise the energy above the hull slightly."]}, "run_times": {"this_property": ["Our DFT code, r²SCAN+rVV10 relaxation in a fixed cell, 5 runs (32 atoms, 108 k-points, spin-polarised): from 4.0 min (1 step) to 12 min (4 steps) on 16 vCPUs (Intel Xeon), summing to 39 min."]}}